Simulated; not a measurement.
{"formula": "KBaPO4", "space_group": "Pnma", "property": "elastic stiffness", "method": {"name": "r²SCAN, from the stresses under strains of about 1% with the atoms relaxed, at 0 K", "program": "dft", "known_error": "In our tests of r²SCAN on semiconductors and insulators without moments, the bulk modulus was typically 6% from the measured one (167 crystals), and the shear modulus 4%, mostly too high (57)."}, "notes": ["The constants are the independent ones, in Voigt's notation, with x along a and y in the plane of a and b.", "The first three moduli are a polycrystal's, as Hill's means of Reuss's and Voigt's bounds, and they give the sound speeds and the Debye temperature. The hydrostatic bulk modulus is a single crystal's, in the limit of zero pressure. The minimum conductivity is Cahill's estimate of what vibrations alone would carry in the same solid fully disordered, at high temperature, and isn't the crystal's.", "An elastically stable crystal can still have unstable vibrations.", "The remaining notes are on the crystal's structure and ground state.", "The gap in r²SCAN is typically 20 to 30% too narrow, by our tests."], "values": {"bulk_modulus_GPa": 61.1, "shear_modulus_GPa": 31.1, "young_modulus_GPa": 79.7, "poisson_ratio": 0.28, "elastically_stable": true, "elastic_constants_GPa": {"C11": 88.6, "C12": 43.1, "C13": 44.6, "C22": 108, "C23": 38.4, "C33": 102, "C44": 29.0, "C55": 35.7, "C66": 35.2}, "density_g_per_cm3": 4.13, "hydrostatic_bulk_modulus_GPa": 61.0, "bulk_modulus_bounds_GPa": [61.0, 61.1], "shear_modulus_bounds_GPa": [30.7, 31.4], "universal_anisotropy_index": 0.13, "bulk_over_shear_modulus": 1.97, "young_moduli_along_x_y_z_GPa": [61.6, 83.2, 76.0], "linear_compressibilities_along_x_y_z_per_TPa": [6.26, 4.91, 5.23], "longitudinal_sound_speed_km_per_s": 4.98, "transverse_sound_speed_km_per_s": 2.74, "mean_sound_speed_km_per_s": 3.06, "debye_temperature_K": 364, "minimum_lattice_thermal_conductivity_W_per_m_K": 0.93}, "measured": ["Measured on BaKPO4 (Pnma): density 4.14 g/cm³ (Eu-doped)."], "structure": {"cell": {"a": 7.713, "b": 5.661, "c": 10.004}, "sites": [["K", "4c", 0.1606, 0.25, 0.0853], ["Ba", "4c", 0.4902, 0.25, 0.8062], ["P", "4c", 0.2362, 0.25, 0.4178], ["O", "4c", 0.0354, 0.25, 0.4152], ["O", "4c", 0.3016, 0.25, 0.5645], ["O", "8d", 0.1966, 0.5261, 0.8467]], "relaxed_in": "r²SCAN", "starting_structure": "a measured one from the Crystallography Open Database"}, "ground_state": {"method": "r²SCAN", "program": "dft", "energy_above_hull_meV_per_atom": 0, "magnetic_order": "none"}, "run_times": {"this_property": ["r²SCAN relaxation in a fixed cell for the elastic constants, 7 runs (28 atoms, 54 k-points): from 14 s (2 steps) to 83 s (5 steps) on 4 vCPUs, summing to 6.9 min."]}}